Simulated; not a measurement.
{"formula": "CsLaP4O12", "space_group": "P2_1", "property": "an insulator's quasiparticle gap, with spin–orbit coupling", "method": {"name": "G₀W₀ with spin–orbit coupling, starting from the crystal as relaxed in r²SCAN", "program": "dft", "run_in": "G₀W₀ with spin–orbit coupling", "as_run": ["G₀W₀ from r²SCAN, by the DFT code, on the structure that r²SCAN relaxed in the DFT code, with the screening's full dependence on frequency and without phonons. Each band edge is then moved as spin–orbit coupling moves it in r²SCAN. G₀W₀'s gap includes the effect of the self-energy's off-diagonal terms."], "by_quantity": ["band gap, least direct gap: G₀W₀ from r²SCAN, plus r²SCAN's shift by spin–orbit coupling"], "in_general": "One step of many-body perturbation theory corrects the band edges, usually r²SCAN's. With elements beyond Ni, each then moves as spin–orbit coupling moves it in r²SCAN. Excitons and phonons are left out. On 23 heavy-atom crystals it missed measured gaps by 0.2 eV on average and 0.9 at worst, mostly too wide. Beyond those, CsF's was 0.8 too narrow. Those tests extrapolated the basis, where this calculation takes the DFT code's correction for it, and their errors needn't hold where compact d or f levels form a band edge. None of these tests had the self-energy's off-diagonal terms. The DFT code calculates the quasiparticle levels, and r²SCAN's with and without the coupling. Our own scripts extrapolate the first in k-points, apply the DFT code's correction for the incomplete basis and the effect of its off-diagonal terms, interpolate them onto the crystal's denser bands, and add the coupling's effect.", "caveats": ["No parameter was fitted to measurement, but r²SCAN is G₀W₀'s usual start here because it came nearest to measured gaps in tests, which may have included this crystal."]}, "caution": "Some of these results are doubtful; see the notes after them.", "values": {"band_gap_by_G₀W₀_plus_r²SCAN's_shift_by_spin–orbit_coupling_in_eV": 8.64, "least_direct_gap_by_G₀W₀_plus_r²SCAN's_shift_by_spin–orbit_coupling_in_eV": 8.65, "excess_of_the_least_direct_gap_over_the_band_gap_by_G₀W₀_plus_r²SCAN's_shift_by_spin–orbit_coupling_in_eV": 0}, "structure": {"cell": {"a": 7.262, "b": 9.34, "c": 8.883, "beta": 99.41}, "sites": [["Cs", "2a", 0.173, 0.0025, 0.1777], ["La", "2a", 0.2968, 0.837, 0.6973], ["P", "2a", 0.1479, 0.4621, 0.5441], ["P", "2a", 0.1956, 0.41, 0.2278], ["P", "2a", 0.4158, 0.6111, 0.072], ["P", "2a", 0.4392, 0.2299, 0.6267], ["O", "2a", 0.0038, 0.8674, 0.8161], ["O", "2a", 0.0355, 0.8883, 0.4897], ["O", "2a", 0.1591, 0.5979, 0.6316], ["O", "2a", 0.2281, 0.4917, 0.3893], ["O", "2a", 0.2291, 0.5382, 0.1157], ["O", "2a", 0.2926, 0.3546, 0.6406], ["O", "2a", 0.3445, 0.2999, 0.2312], ["O", "2a", 0.3458, 0.0893, 0.5931], ["O", "2a", 0.3557, 0.6826, 0.924], ["O", "2a", 0.424, 0.783, 0.4676], ["O", "2a", 0.427, 0.0068, 0.9102], ["O", "2a", 0.4559, 0.7346, 0.1984]], "relaxed_in": "r²SCAN", "starting_structure": "a measured one from the Crystallography Open Database"}, "notes_on_the_results": {"notes": ["G₀W₀ from r²SCAN, by the DFT code, on the structure that r²SCAN relaxed in the DFT code, with the screening's full dependence on frequency and without phonons. Each band edge is then moved as spin–orbit coupling moves it in r²SCAN. G₀W₀'s gap includes the effect of the self-energy's off-diagonal terms.", "Band gap in G₀W₀, with spin–orbit coupling: 8.64 eV, direct, at Γ. Other k-points, in another valley or along a flat band, lie so near an edge in energy that whether the gap is direct is too close to tell. Taken at face value, the valence band is about as high at the zone-boundary point k = (0.5, 0, −0.5) as at Γ. Here k is in the reciprocal axes of the conventional cell.", "Without the coupling the band gap is 8.73 eV, direct, at Γ. In r²SCAN the valence-band top is at a point near k = (0.16, 0.22, 0.4), where G₀W₀'s band is too near its own top to tell which is higher. In r²SCAN the conduction-band bottom lies elsewhere, at a point near k = (0.16, 0.22, 0.4). G₀W₀ puts the band there 0.73 eV above its own bottom. The steps and the error that follow are of that gap.", "The off-diagonal terms bring another state to the conduction bottom.", "Convergence: 32 k-points, with the screening and the empty bands cut off at 100 eV, give an unconverged 8.51 eV between the two states that form the edges once the basis is corrected, but before the bands mix. Extrapolating the mesh, from 12 and 32 points, changes that by 0.00 eV. The DFT code's own correction for the incomplete basis, taken from two further runs on that finer mesh, one without it and one with it and with the program's own choice of bands and screening cutoff, changes it by +0.61 eV. The self-energy's off-diagonal terms, which let the bands mix, are from one more run on that mesh, with more bands, and change the gap by −0.39 eV. The numerical error is about ±0.27 eV, mostly from the basis. That error's share from the basis isn't measured for this crystal, but is taken as 40% of the correction, and at least 0.25 eV. That of the mixing is taken as 1% of the gap.", "Leaving out phonons usually makes such a gap too wide, but G₀W₀ itself can fall short here, and the two errors then partly cancel: against measured gaps with the phonons' narrowing removed, G₀W₀ from r²SCAN (with an extrapolated basis) was 0.3 eV too narrow in MgO and 0.9 in LiF. r²SCAN can mix the empty f levels of La with the d levels, which the off-diagonal terms can undo. Any remark on the bands' order is for the states before they mix. The compact f levels of La converge very slowly with the basis in GW, so where they form a band edge, the gap rests on the DFT code's correction for that basis, and may be off by a few tenths of an eV. G₀W₀'s conduction bottom may be another state than r²SCAN's. So any part of the coupling's effect that comes from lowering that bottom, and not from raising the valence top, may not apply.", "The self-energy's off-diagonal terms, which G₀W₀ usually leaves out, are included here. They change its band gap by −0.39 eV, and that figure may be off by an amount that isn't measured for this crystal."], "on_the_method": {"caveats": ["Leaving out phonons usually makes such a gap too wide, but G₀W₀ itself can fall short here, and the two errors then partly cancel: against measured gaps with the phonons' narrowing removed, G₀W₀ from r²SCAN (with an extrapolated basis) was 0.3 eV too narrow in MgO and 0.9 in LiF.", "r²SCAN can mix the empty f levels of La with the d levels, which the off-diagonal terms can undo. Any remark on the bands' order is for the states before they mix. The compact f levels of La converge very slowly with the basis in GW, so where they form a band edge, the gap rests on the DFT code's correction for that basis, and may be off by a few tenths of an eV.", "The self-energy's off-diagonal terms, which G₀W₀ usually leaves out, are included here. They change its band gap by −0.39 eV, and that figure may be off by an amount that isn't measured for this crystal.", "The numerical error is about ±0.27 eV, mostly from the basis. That error's share from the basis isn't measured for this crystal, but is taken as 40% of the correction, and at least 0.25 eV. That of the mixing is taken as 1% of the gap."], "uncertainty_of_the_calculation": {"band gap": "0.27 eV"}}}, "run_times": {"this_calculation": ["G₀W₀@r²SCAN quasiparticle energies with their ground state (36 atoms, 4 k-points, 1,462 bands, 100 eV screening cutoff): 32 s on 16 vCPUs (AMD EPYC).", "G₀W₀@r²SCAN quasiparticle energies with their ground state, 2 runs (36 atoms, 1,462 bands, 100 eV screening cutoff): 2.5 min (12 k-points) and 9.3 min (32 k-points) on 60 vCPUs (AMD EPYC).", "r²SCAN single point with band energies, 2 runs (36 atoms, 16 k-points): 10 s (bands at 8 k-points) and 21 s (bands at 4 k-points) on 16 vCPUs.", "r²SCAN single point with band energies (36 atoms, 16 k-points, bands at 1 k-point): 17 s on 4 vCPUs (AMD EPYC).", "G₀W₀@r²SCAN quasiparticle energies without the basis correction, with their ground state (36 atoms, 32 k-points, 1,462 bands, 100 eV screening cutoff): 16 min on 60 vCPUs (Intel Xeon).", "G₀W₀@r²SCAN quasiparticle energies with the basis correction, with their ground state (36 atoms, 32 k-points, 873 bands, 100 eV screening cutoff): 3.7 min on 60 vCPUs (Intel Xeon).", "G₀W₀@r²SCAN quasiparticle energies with the basis correction and off-diagonal terms, with their ground state (36 atoms, 32 k-points, 1,131 bands, 100 eV screening cutoff): 22 min on 60 vCPUs (Intel Xeon).", "r²SCAN+SOC single point with band energies (36 atoms, 16 k-points, with a search for the band edges over many further k-points): 68 s on 16 vCPUs (Intel Xeon).", "Together these used 54 vCPU-hours."]}}